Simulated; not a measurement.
{"formula": "Cs2Hg2UTe4", "space_group": "P2/m", "property": "effective masses", "method": {"name": "r²SCAN+rVV10 without spin–orbit coupling or phonons, as the bare bands' conductivity masses, averaged over each edge's carriers at 300 K", "program": "The DFT code and BoltzTraP2 26.3.1"}, "notes": ["A carrier's mass is the harmonic mean over directions.", "The distance to the next band is the least at one k-point, among the states within 0.1 eV of the edge.", "A density-of-states mass is that of one band with both spins which would hold as many carriers.", "The moments are held in their order, which a real crystal may have lost at 300 K. Another order, even of nearly the same energy, can halve or double a heavy mass.", "Values are capped at 50 mₑ. A heavier mass is only rough, and the interpolation's noise can make it far too light.", "In reality an actinide's 5f bands are much changed by spin–orbit coupling and by correlation, which are left out, so the figures for any edge that is made of them are only a rough guide.", "Coordinates of k are in the reciprocal axes of the conventional cell.", "The remaining notes are on the crystal's structure and ground state.", "A partly filled 5f shell has several states in r²SCAN, and a calculation can end in one that is up to 0.1 eV per atom above the lowest, with another gap and another ranking of the magnetic orders. An order of the 5f electrons can distort a crystal far more here than it really does: in our tests it strained a cubic one by 3.5%.", "The ground state's moments on uranium are the spins alone, without the orbital moments that spin–orbit coupling brings. The real moments on uranium, and their order, may be quite different, or they may vanish.", "Spin–orbit coupling, which is left out, splits the 5f bands of uranium, and may change the band gap markedly.", "With moments on an open 5f shell, the gap in r²SCAN+rVV10 was typically one to two thirds of HSE06's in our tests, both without spin–orbit coupling, which may narrow them.", "r²SCAN+rVV10 can choose the wrong magnetic order, or give one to a crystal that really has none."], "caution": "Some of these results are doubtful; see the notes after them.", "structure": {"cell": {"a": 8.934, "b": 4.485, "c": 9.676, "beta": 115.85}, "sites": [["Cs", "2m", 0.3991, 0, 0.753], ["Hg", "2n", 0.0397, 0.5, 0.3793], ["U", "1a", 0, 0, 0], ["Te", "2m", 0.2289, 0, 0.3375], ["Te", "2n", 0.2183, 0.5, 0.9573]], "relaxed_in": "r²SCAN+rVV10", "starting_structure": "a calculated one from the Alexandria database"}, "values": {"electron_mass_mₑ": 5.1, "electron_masses_by_direction_mₑ": {"along b": 2.7, "at 3° from [101]": 5.2, "at 8° from [10−1]": 40}, "electron_density_of_states_mass_mₑ": 4.0, "effective_density_of_conduction_states_at_300_K_per_cm3": 2e+20, "conduction_bottom_at": "zone-boundary point k = (0, 0.5, 0.5)", "distance_to_the_next_conduction_band_of_its_spin_eV": 0.2, "distance_to_the_conduction_bottom_of_the_other_spin_eV": 0.54, "hole_mass_mₑ": 1.4, "hole_masses_by_direction_mₑ": {"along b": 0.47, "at 5° from c": 30, "at 5° from the normal to the bc plane": "over 50"}, "hole_density_of_states_mass_mₑ": 2.6, "effective_density_of_valence_states_at_300_K_per_cm3": 1.1e+20, "valence_top_at": "zone-boundary point k = (0, 0, 0.5)", "distance_to_the_next_valence_band_of_its_spin_eV": 0.21, "distance_to_the_valence_top_of_the_other_spin_eV": 0.19}, "ground_state": {"method": "r²SCAN+rVV10", "program": "dft", "energy_above_hull_meV_per_atom": 1, "magnetic_order": "ferromagnetic", "kind_of_order_is_decided_in_this_method": false}, "notes_on_the_results": {"notes": ["Holes, whose edge lies at the zone-boundary point k = (0, 0, 0.5): 0.47 mₑ along b, 29.5 at 5° from c and 180 at 5° from the normal to the bc plane, with a harmonic mean of 1.38. Their density-of-states mass, that of one band with both spins which would hold as many carriers as all their valleys do, is 2.64 mₑ. At the edge's own wavevector, the next band of its spin lies 0.30 eV lower. Among the states within 0.1 eV of the edge, that vertical distance falls to about 0.21 eV. The other spin's edge lies about 0.19 eV lower.", "HSE06 puts the valence top in the other spin, so the holes' masses may differ from these.", "The gap of these bands, 0.54 eV, is well under HSE06's, 1.33, so their edges may be other states than the real ones, or have other shapes.", "The interpolation failed our checks on a uniform k-mesh of 168 points, so these masses are from one of 420, with any finer points near the band edges.", "The remaining notes are on the crystal's structure and ground state.", "The crystal's relaxation began in space group C2/m with 9 atoms in the primitive cell, and didn't keep that symmetry.", "The magnetic order is undecided, since an order that lay near or below parallel spins in rougher runs has no final run on this structure."], "on_the_method": {"known_error": "We have no test on magnets or on bands as narrow as its electrons', whose masses depend strongly on the functional, and whose real carriers often hop as small polarons."}}, "run_times": {"this_property": ["r²SCAN+rVV10 single point with band energies, 12 runs (9 atoms, 112 k-points, spin-polarised): from 22 s (bands at 85 k-points) to 4.6 min (bands at 762 k-points) on 16 vCPUs, summing to 29 min.", "BoltzTraP2, band interpolation and Boltzmann transport (9 atoms, 8 bands, 613 irreducible k-points): 8 s on 4 vCPUs (Intel Xeon).", "BoltzTraP2, band interpolation and Boltzmann transport (9 atoms, 8 bands, 1,723 irreducible k-points): 22 s on 32 vCPUs (AMD EPYC).", "Together these used 7.9 vCPU-hours."]}}